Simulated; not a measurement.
{"reaction": "SnMe3(NiPr2) → SnMe3 + NiPr2", "what": "Loss of NiPr2 from (diisopropylamido)trimethyltin as a radical, in the gas", "ligands": {"Me": "methyl", "NiPr2": "diisopropylamido"}, "about": "Each species is calculated as one uncharged molecule in vacuum, in its lowest form found, whatever its form in a real solid, liquid or vapour. Molecules are chosen to fill series, and some have never been made.", "series": ["Loss of NiPr2 from MMe3(NiPr2) as a radical, in the gas", "Loss of X from SnMe3X as a radical, in the gas", "Loss of NiPr2 from Sn(NiPr2)Z3 as a radical, in the gas"], "method": {"program": "The DFT code, in Gaussian basis sets, with all electrons and scalar relativity (X2C).", "structures": "Shapes, conformers and spins were searched with the learned potential OrbMol-v2. The lowest few of each spin were then relaxed in PBE0-D3(BJ), which also gave the harmonic vibrations. That used x2c-TZVPPall on C and H, and the energies' basis on other atoms.", "energies": "Single points on those structures, each with a search for lower electronic states, in x2c-TZVPPall (quadruple zeta from K on) with added diffuse functions, and with no counterpoise correction. Open shells are unrestricted, and so is a singlet where that lowers it. Each species has the spin that is lowest in ωB97M-V, which is the main method. ωB97M(2) is a double hybrid.", "CCSD(T)": "On restricted Hartree–Fock orbitals, in x2c-TZVPPall, plus MP2's change on going to x2c-QZVPPall with added diffuse functions. Hf to Hg instead have cc-pwCVTZ-PP and cc-pwCVQZ-PP, with core potentials. The valence is correlated, with any shells just under it, and the rest is frozen. It isn't extrapolated to a complete basis.", "thermal_terms": "An ideal gas at 1 bar, of rigid rotors with PBE0-D3(BJ)'s unscaled harmonic vibrations. The entropy of modes under about 100 cm⁻¹ is damped by Grimme's formula. Only one conformer counts, so entropies and free energies of floppy molecules are rough. All the methods share these terms, and the spin–orbit shift.", "charges_and_bond_orders": "Intrinsic charges and spin populations come from the DFT code's own form of intrinsic atomic orbitals, and bond orders are Wiberg–Mayer indices in similar orbitals.", "spin_orbit_coupling": "Its shift is that of self-consistent two-component PBE0, in a triple-zeta basis with spin–orbit core potentials on heavy atoms. A light degenerate radical has its first-order lowering instead, and a free F, Cl or Br atom has its hydride's shift plus that lowering (an atom's from the DFT code's built-in PBE atom)."}, "check_against_measurements": "This reaction counts as unchecked, as the check had too few cases like it. On 36 measured main-group bond enthalpies (nearly all to H, halogens or alkyls, and none of them to Ga or In), ωB97M-V is off by a mean of 10 kJ/mol (3.1%), and passes the marks that were set beforehand.", "check_of_the_search": "Of 139 random reactions that were searched again, with 2.5 times the effort and other random starts, 0 of 263 species and 2 of 32 saddles came out over 4 kJ/mol lower. The largest fall in a barrier was 41 kJ/mol (13%). The reaction enthalpies moved by a mean of 0.1 kJ/mol (0.04%). That leaves out 1 whose repeat hadn't ended.", "products_less_reactants": {"enthalpy_at_298_K_kJ_per_mol": {"ωB97M-V": 261.5, "PBE0-D3(BJ)": 245.3, "r²SCAN-D4": 228.4, "ωB97M(2)": 267.8, "CCSD(T)": 267.9}, "agreement": "The 5 values agree on its sign. They span 40 kJ/mol, or 15% of ωB97M-V's.", "its_parts_kJ_per_mol": {"ωB97M-V electronic energy": 271.9, "spin–orbit shift": -0.4, "PBE0-D3(BJ) zero-point energy": -10.9, "heating to 298 K": 1.0}, "PBE0-D3(BJ)_entropy_at_298_K_J_per_mol_K": 193, "ωB97M-V_Gibbs_energy_at_1_bar_kJ_per_mol": {"298 K": 204, "500 K": 164, "700 K": 126}, "D3(BJ)_dispersion's_part_of_PBE0's_value_kJ_per_mol": 27.9}, "the_broken_bond_in_PBE0-D3(BJ)": {"ligand": "NiPr2", "distances_Å": {"Sn–N": 2.041}, "bond_order": 0.8, "relaxed_force_constant_N_per_m": 257, "ligand's_intrinsic_charge_e": -0.37, "ligand's_Bader_charge_e": -0.56, "electronic_energy_to_part_the_unrelaxed_fragments_kJ_per_mol": 276, "their_relaxation_afterwards_kJ_per_mol": {"the rest": -2, "the ligand": -19}}, "ceilings_on_the_rate": {"method": "A rough ceiling, as no path was searched: the equilibrium constant, times the rate at which the two products would rejoin if every collision of hard spheres 5 Å across did so, and at most kT/h. A barrier to rejoining, a change of spin or the need to line up makes the real rate lower, perhaps by powers of ten. It's the forward rate alone, in the high-pressure limit, so a small molecule at a reactor's pressure can be far slower, and a surface far faster. The rates aren't checked against measurements, and an error of 10 kJ/mol changes one 8-fold at 300 °C. The methods share their entropies, whose error can be tenfold too, and isn't in the spread.", "200 °C": {"log10_of_the_rate_per_s": {"ωB97M-V": -9.0, "PBE0-D3(BJ)": -7.2, "r²SCAN-D4": -5.4, "ωB97M(2)": -9.7, "CCSD(T)": -9.7}, "spread_across_methods_in_powers_of_ten": 4.4, "in_ωB97M-V": {"set_by": "the products' parting", "ΔH_kJ_per_mol": 260, "log10_of_the_prefactor_of_exp(−ΔH/RT)_per_s": 19.6}}, "300 °C": {"log10_of_the_rate_per_s": {"ωB97M-V": -4.0, "PBE0-D3(BJ)": -2.6, "r²SCAN-D4": -1.0, "ωB97M(2)": -4.6, "CCSD(T)": -4.6}, "spread_across_methods_in_powers_of_ten": 3.6, "in_ωB97M-V": {"set_by": "the products' parting", "ΔH_kJ_per_mol": 259, "log10_of_the_prefactor_of_exp(−ΔH/RT)_per_s": 19.5}}, "400 °C": {"log10_of_the_rate_per_s": {"ωB97M-V": -0.5, "PBE0-D3(BJ)": 0.7, "r²SCAN-D4": 2.0, "ωB97M(2)": -1.0, "CCSD(T)": -1.0}, "spread_across_methods_in_powers_of_ten": 3.1, "in_ωB97M-V": {"set_by": "the products' parting", "ΔH_kJ_per_mol": 257, "log10_of_the_prefactor_of_exp(−ΔH/RT)_per_s": 19.4}}}, "species": [{"species": "SnMe3(NiPr2)", "name": "(diisopropylamido)trimethyltin", "formula": "C9H23NSn", "spin": "singlet", "starts_relaxed": {"by the learned potential": 32, "by DFT, until clearly higher": 2}, "in_PBE0-D3(BJ)": {"bonds_to_the_centre": [{"ligand": "Me", "count": 3, "distances_Å": {"Sn–C": 2.153}, "bond_order": 0.84, "relaxed_force_constant_N_per_m": 205, "ligand's_intrinsic_charge_e": -0.3}, {"ligand": "NiPr2", "count": 1, "distances_Å": {"Sn–N": 2.041}, "bond_order": 0.8, "relaxed_force_constant_N_per_m": 257, "ligand's_intrinsic_charge_e": -0.37}], "angles_degrees": {"C–Sn–C": [110, 111], "C–Sn–N": [105, 110, 112]}, "centre's_charge_e": {"intrinsic": 1.25, "Bader": 1.75}, "dipole_moment_D": 0.48, "highest_filled_level_eV": -5.54, "orbital_gap_eV": 5.19, "zero_point_energy_kJ_per_mol": 793.7, "entropy_at_298_K_J_per_mol_K": 570, "strongest_harmonic_infrared_bands_[cm⁻¹,km/mol]": [[777, 170], [1228, 142], [3042, 89], [3117, 112], [3130, 78]], "atoms_Å": "Sn 0.000 0.000 0.000; C 2.019 -0.138 0.735; H 2.329 -1.183 0.768; H 2.083 0.278 1.740; H 2.701 0.408 0.082; C -0.634 2.048 -0.034; H -1.657 2.116 -0.401; H -0.584 2.491 0.960; H 0.017 2.615 -0.701; C -0.118 -0.863 -1.959; H 0.442 -1.796 -2.009; H 0.299 -0.171 -2.692; H -1.159 -1.060 -2.214; C -2.704 -3.120 0.873; C -1.290 -2.545 0.908; C -0.409 -3.324 1.885; N -1.290 -1.107 1.131; C -1.789 -0.647 2.417; C -2.965 0.310 2.251; C -0.709 -0.025 3.297; H -2.685 -4.184 0.623; H -3.306 -2.597 0.130; H -3.201 -3.022 1.842; H -0.871 -2.703 -0.092; H -0.778 -3.234 2.910; H 0.616 -2.950 1.864; H -0.391 -4.388 1.636; H -2.165 -1.524 2.956; H -3.374 0.611 3.219; H -2.654 1.214 1.723; H -3.756 -0.161 1.667; H -0.310 0.886 2.840; H -1.106 0.255 4.276; H 0.120 -0.719 3.445"}}, {"species": "SnMe3", "name": "trimethyltin", "formula": "C3H9Sn", "spin": "doublet", "⟨S²⟩_in_ωB97M-V": 0.752, "starts_relaxed": {"by the learned potential": 16, "by DFT, until clearly higher": 1}, "in_PBE0-D3(BJ)": {"bonds_to_the_centre": [{"ligand": "Me", "count": 3, "distances_Å": {"Sn–C": 2.164}, "bond_order": 0.91, "relaxed_force_constant_N_per_m": 194, "ligand's_intrinsic_charge_e": -0.28}], "angles_degrees": {"C–Sn–C": [108]}, "centre's_charge_e": {"intrinsic": 0.84, "Bader": 1.14}, "centre's_intrinsic_spin_population": 0.81, "dipole_moment_D": 0.38, "highest_filled_level_eV": -5.3, "orbital_gap_eV": 2.93, "zero_point_energy_kJ_per_mol": 280.2, "entropy_at_298_K_J_per_mol_K": 373, "strongest_harmonic_infrared_bands_[cm⁻¹,km/mol]": [[513, 70], [776, 134], [3052, 39], [3145, 23], [3166, 16]], "atoms_Å": "Sn 0.000 0.000 0.000; C 1.465 -0.328 1.559; H 2.473 -0.183 1.174; H 1.284 0.391 2.361; H 1.377 -1.337 1.961; C -1.965 -0.223 0.880; H -2.063 0.494 1.698; H -2.096 -1.230 1.273; H -2.740 -0.026 0.140; C 0.196 2.050 -0.667; H -0.552 2.279 -1.426; H 0.046 2.709 0.191; H 1.188 2.225 -1.080"}}, {"species": "NiPr2", "name": "diisopropylaminyl radical", "formula": "C6H14N", "smiles": "CC(C)[N]C(C)C", "spin": "doublet", "⟨S²⟩_in_ωB97M-V": 0.754}], "run_times": ["search over shapes, conformers and spins, with the learned potential OrbMol-v2, 3 runs (13 to 34 atoms): 52 to 501 s each on 4 vCPUs (AMD EPYC).", "PBE0-D3(BJ) relaxations and vibrations, in the DFT code (34 atoms): 392 s on 16 vCPUs (AMD EPYC).", "single points in four functionals, with PBE0's charges and bond orders, in the DFT code (34 atoms): 240 s on 16 vCPUs (AMD EPYC).", "PBE0-D3(BJ) relaxations and vibrations, in the DFT code (13 atoms): 248 s on 4 vCPUs (AMD EPYC).", "single points in four functionals, with PBE0's charges and bond orders, in the DFT code (13 atoms): 102 s on 4 vCPUs (AMD EPYC).", "PBE0-D3(BJ) relaxations and vibrations, in the DFT code (21 atoms): 71 s on 8 vCPUs (AMD EPYC).", "single points in four functionals, with PBE0's charges and bond orders, in the DFT code (21 atoms): 65 s on 8 vCPUs (AMD EPYC).", "PBE0 single points without and with spin–orbit coupling, in the DFT code (34 atoms): 26 s on 16 vCPUs (AMD EPYC).", "CCSD(T) in a triple-zeta basis, and MP2 in a quadruple-zeta one, in the DFT code (34 atoms): 73 s on one H200.", "PBE0 single points without and with spin–orbit coupling, in the DFT code (13 atoms): 35 s on 4 vCPUs (AMD EPYC).", "CCSD(T) in a triple-zeta basis, and MP2 in a quadruple-zeta one, in the DFT code (13 atoms): 183 s on 16 vCPUs (AMD EPYC).", "PBE0 single points without and with spin–orbit coupling, in the DFT code (21 atoms): 93 s on 8 vCPUs (AMD EPYC).", "CCSD(T) in a triple-zeta basis, and MP2 in a quadruple-zeta one, in the DFT code, in which at least one calculation stopped for want of memory (21 atoms): 104 s on 16 vCPUs (AMD EPYC).", "CCSD(T) in a triple-zeta basis, and MP2 in a quadruple-zeta one, in the DFT code (21 atoms): 586 s on 32 vCPUs (AMD EPYC).", "PBE0-D3(BJ) single points of the two unrelaxed fragments, in the DFT code (21 atoms): 12 s on 8 vCPUs (AMD EPYC)."]}